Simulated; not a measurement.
{"formula": "La12ZnAl3", "space_group": "P4/mmm", "property": "optical response and colour of a metal", "method": {"name": "r²SCAN", "program": "dft", "known_error": "In our tests on 21 metals, its reflectance near 633 nm missed the measured one by 4 percentage points in the median, but by 19 to 28 in copper, TiN and AuAl₂, and in an earlier test by 38 in VN."}, "notes": ["The spectrum is that of independent particles, without local fields or spin–orbit coupling. The free electrons' damping isn't calculated, but taken as 0.1 eV. The transitions between bands are smeared by 0.1 eV, and their lifetimes, which would smooth peaks and dips, are left out.", "A reflectance is a flat surface's at normal incidence, and the colour is that of its mirror reflection in daylight. They and ε are means over polarisations. The film is free-standing and has that mean ε, and the sunlight is AM1.5G. The sphere is far smaller than the wavelength, and a value for a range is a mean over photon energy.", "r²SCAN misplaces the f levels of La, so the transitions from or to them are unreliable.", "The lowest plasmon is taken as the first energy at which ε₁ rises through zero with an ε₂ under 2, or under 5 if that zero is sharp. The strongest peak of energy loss can lie far higher. Over 8 eV ε₁ often grazes zero, so the plasmon can be many eV wide, and another zero could have counted. Its energy hasn't been tested against measurement."], "values": {"unscreened_plasma_energy_of_free_electrons_eV": 3.51, "least_unscreened_plasma_energy_over_polarisations_eV": 3.35, "polarisation_of_plasmon_and_onset": "none, as they are those of the mean ε", "lowest_plasmon_eV": 10.08, "interband_onset_eV": null, "reflectance_percent": {"450 nm": 70, "550 nm": 72, "633 nm": 71, "650 nm": 70}, "permittivity_at_633_nm": {"ε1": -16, "ε2": 30}, "interband_ε2": {"0.5 eV": 65, "0.75 eV": 42, "1 eV": 47, "1.25 eV": 42, "1.5 eV": 34, "2 eV": 28, "3 eV": 8.3, "5 eV": 6.7}, "plasmonic_quality_−ε1/ε2_at_633_nm": 0.54, "colour_CIELAB": {"L*": 88, "a*": -1, "b*": 2, "C*": 2}, "sunlight_absorbed_by_an_opaque_piece_percent": 31, "daylight_through_a_10_nm_film_percent": 18, "width_of_hyperbolic_range_eV": 0.0, "absorption_of_a_small_sphere_in_water_um2_per_um3": {"400 to 700 nm": 14, "700 to 1350 nm": 3.6}, "mean_interband_ε2_from_800_to_2500_nm": 44}, "structure": {"cell": {"a": 4.988, "c": 19.835}, "sites": [["La", "1a", 0, 0, 0], ["La", "1b", 0, 0, 0.5], ["La", "2g", 0, 0, 0.2471], ["La", "4i", 0, 0.5, 0.1245], ["La", "4i", 0, 0.5, 0.3744], ["Zn", "1c", 0.5, 0.5, 0], ["Al", "1d", 0.5, 0.5, 0.5], ["Al", "2h", 0.5, 0.5, 0.248]], "relaxed_in": "r²SCAN", "starting_structure": "a calculated one from the Alexandria database"}, "ground_state": {"method": "r²SCAN", "program": "dft", "energy_above_hull_meV_per_atom": 53, "magnetic_order": "none"}, "notes_on_the_results": {"notes": ["The free electrons' plasma energy is 3.51 eV (3.6 across c and 3.3 along c). The mean ε₁ first rises through zero at 0.91 eV, but with an ε₂ of 47 that is too damped to count as a plasmon. The lowest zero that is sharp, or has little loss, is the plasmon at 10.08 eV.", "Up to 8 eV, the mean ε₂ of the transitions between bands has a local peak of 7.4 at 4.1 eV. It is already over 1 at 0.3 eV, the lowest energy that is looked at, so no onset is given. A clear window, in which it stays under 1 just above the plasmon, is looked for only where the plasmon lies under 5 eV.", "The absorption of a small sphere of it in water has no strong, clear peak between 0.5 and 5 eV, but rises to 79 μm² per μm³ by 5 eV. The sphere's plasmon needs ε₁ near −3.5 and a small ε₂.", "From 0.90 eV to 1.03 eV, ε₁ is negative for one polarisation and positive for another. But to count as hyperbolic it has to be larger in size than ε₂ in both, and no such range is 0.05 eV wide. Within that stretch it comes nearest at 0.93 eV, where ε is 0.65 + 47i across c and −0.56 + 47i along c."]}, "run_times": {"this_property": ["r²SCAN single point with independent-particle optics (16 atoms, 144 k-points, 357 bands, k·p interpolation between the k-points): 7.0 min on 4 vCPUs (AMD EPYC)."]}}